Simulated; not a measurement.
{"subject": "Diffusion of one V adatom on Cu(100)", "series": ["Adatoms on Cu(100), in which the adatom changes", "V adatoms on metals' fcc (100) faces, in which the substrate's metal changes"], "substrate": "The cell has Cu₈₀ and one adatom, in 10.07 × 10.07 Å at 90°, and is 22.6 Å high. It was cut from the fcc crystal (a = 3.561 Å in r²SCAN+rVV10), with close-packed rows along x, and its lowest 32 atoms are held. The clean slab was relaxed in each semilocal method, also from one random shake, which found nothing lower by over 0.02 eV. No other reconstruction was tried, whatever the real face does.", "method": {"r²SCAN+rVV10": "Plane-wave PAW in the DFT code, with a cutoff of 450 eV (the middle of a smooth one), 3 × 3 k-points centred on Γ, Gaussian smearing of 0.15 eV extrapolated to zero, and a dipole correction. Spin is collinear, with a free moment. Each site and saddle is converged to 0.03 eV/Å on DFT's own forces, and each saddle's DFT curvature along its path is negative or nearly zero, unless a doubt says otherwise. Forces had an SCF tolerance of 1e-6 eV an atom, which is looser than the default. Each energy had the default, and the program's search for lower electronic states.", "PBEsol": "Converged in the same way at its own lattice constant (+0.1%), with a cutoff of 420 eV. Its points began at r²SCAN+rVV10's, and it had no search of its own for other sites or paths.", "RPBE": "Converged in the same way at its own lattice constant (+3.2%), with a cutoff of 420 eV. Its points began at r²SCAN+rVV10's, and it had no search of its own for other sites or paths.", "search": "The learned potential PET-OMat-S v1.0.0, corrected to this case's 19 r²SCAN+rVV10 points, proposed the structures. From 5 unlike places it found 1 site and traced 1 path between sites, and 3 exchanges with one surface atom, of which DFT followed the lowest if it came within about 0.6 eV of the hops. Every energy here is DFT's, but which sites a saddle joins, and the stability of each point in other directions, rest on that corrected potential.", "left_out": "The energies have no zero-point or thermal part, and no spin–orbit coupling. The cell is neutral, and the surface has no defects but those named."}, "known_errors": ["Against 87 measured barriers on flat faces, mostly of metals, r²SCAN+rVV10's median error is 26% (0.08 eV), more often too high than too low, which misses our mark of 20%. Between cases that share an adatom or a substrate and differ by over 0.1 eV, it has the right order in 169 of 186 pairs, with a mean error of 47% of the mean difference. The measurements have errors too, and those of different laboratories sometimes differ severalfold. On the 67 that all three have, the median errors are 25% in r²SCAN+rVV10, 26% in PBEsol and 19% in RPBE.", "Against 26 measured adsorption energies of metal atoms, nearly all on metals, r²SCAN+rVV10's median error is 26% (0.53 eV; always guessing the measured median gives 15%), and it binds too strongly in 21. That misses our mark of 10%.", "A harder search from other starts, begun on another potential, was made for 24 random cases of this sort. It changed none of 31 barriers by over 0.03 eV, and 2 more had a value in only one of the searches. Rearranged structures are only met by chance, and it met one over 0.1 eV below the usual search's lowest in 1 of those cases. In one its lowest site was 1.6 eV (20%) higher.", "In 15 random cases on flat metals, two more layers with a finer k-mesh and more vacuum changed barriers by a mean of 0.01 eV (2% of their mean size) and at most 0.03 eV, and adsorption energies by a mean of 0.04 eV (1% or less of their mean size) and at most 0.14 eV. In 1 case the larger cell gave no barrier. In one more the two cells' lowest sites were unlike structures, 2.8 eV apart.", "In 11 random cases on flat metals, a wider cell changed barriers by a mean of 0.01 eV (3% of their mean size) and at most 0.07 eV, and adsorption energies by a mean of 0.04 eV (1% of their mean size) and at most 0.11 eV. In one more the two cells' lowest sites were unlike structures, 1.1 eV apart."], "meanings": "An adsorption energy is from the clean slab and the free atom, and is negative where the atom binds. A barrier for hopping is the highest saddle on the lowest route that was found from the adatom's lowest site to a copy of it, less that site's energy. A structure counts as rearranged, and not as a site, if an atom of the slab has left its place, or if the adatom lies over 2 Å below where it would touch the slab from above (by covalent radii). In an exchange the adatom takes a surface atom's place, and that atom becomes the adatom. Its barrier also counts from the lowest site.", "energies_eV": {"barrier for hopping, in the easiest direction": {"r²SCAN+rVV10": 0.429, "PBEsol": 0.53, "RPBE": 0.452}, "barrier for exchange with a surface atom": {"r²SCAN+rVV10": 0.958, "PBEsol": 0.882, "RPBE": 0.714}, "adsorption energy": {"r²SCAN+rVV10": -3.099, "PBEsol": -3.531, "RPBE": -2.657}}, "agreement_between_methods": ["The barrier for hopping spans 0.101 eV among these 3 methods, or 21% of their mean size.", "The adsorption energy spans 0.874 eV among these 3 methods, or 28% of their mean size.", "Of the easiest hop and exchange, the easiest hop is lower in r²SCAN+rVV10, PBEsol and RPBE.", "They agree on the sign of each energy that more than one of them gives."], "rates_per_second": {"about": "At 25, 100, 250 and 400 °C, for crossing one copy of that saddle from the site that its barrier counts from, by transition-state theory with no tunnelling or recrossing. Every method takes r²SCAN+rVV10's prefactors, which treat the adatom alone, on a held slab, as a quantum harmonic oscillator. The prefactors haven't been checked against measurements, and an error of 0.1 eV in a barrier changes a rate 49-fold at 25 °C and 5.6-fold at 400 °C.", "hopping, in the easiest direction": {"prefactor": "3.3e12, 3.3e12, 3.3e12, 3.3e12 (from vibrations of 3.4, 3.4 and 5.2 THz at the site, and 3.3 and 5.5 THz across the saddle)", "r²SCAN+rVV10": "1.8e5, 5.3e6, 2.4e8, 2.0e9", "PBEsol": "3.6e3, 2.3e5, 2.6e7, 3.5e8", "RPBE": "7.5e4, 2.6e6, 1.4e8, 1.4e9", "fastest_over_slowest": "51, 23, 9.4, 5.7"}, "exchange with a surface atom": {"prefactor": "3.3e12, 3.3e12, 3.3e12, 3.3e12 (assumed to be that for hopping in the easiest direction, so these rates may be tenfold off or more)", "r²SCAN+rVV10": "2.1e-4, 3.8e-1, 1.9e3, 2.2e5", "PBEsol": "4.1e-3, 4.0e0, 1.0e4, 8.1e5", "RPBE": "2.8e0, 7.5e2, 4.3e5, 1.5e7", "fastest_over_slowest": "1.3e4, 2.0e3, 2.2e2, 67"}}, "routes_in_r²SCAN+rVV10": {"barrier for hopping, in the easiest direction": "Routes of this height span the whole plane. On the corrected potential one of them has 1 move, of 2.5 Å, and advances by (2.5, 0.0) Å.", "barrier for exchange with a surface atom": "On the corrected potential the Cu atom that is pushed out ends 3.8 Å from where the adatom was."}, "sites_and_saddles_in_r²SCAN+rVV10": {"lowest site": {"place": "a fourfold hollow", "nearest_neighbours_A": "4 Cu at 2.52", "height_over_the_clean_slab's_outermost_atom_A": 1.76, "most_displaced_atom_of_the_slab": "Cu, by 0.03 Å", "adatom's_Bader_charge_e": 0.7, "adatom's_Hirshfeld_moment_muB": 3.15, "cell's_moment_muB": 3.69, "change_in_the_work_function_eV": -0.64, "atoms_around_the_adatom_A": "V 0.00 0.00 0.00; Cu 1.28 -1.28 -1.75; Cu -1.28 -1.28 -1.75; Cu 1.28 1.28 -1.75; Cu -1.28 1.28 -1.75; Cu 0.00 0.00 -3.50"}, "saddle of the hop": {"energy_over_the_lowest_site_eV": 0.429, "place": "a bridge", "nearest_neighbours_A": "2 Cu at 2.41", "height_over_the_clean_slab's_outermost_atom_A": 1.91, "most_displaced_atom_of_the_slab": "Cu, by 0.12 Å", "adatom's_Bader_charge_e": 0.66, "adatom's_Hirshfeld_moment_muB": 3.36, "cell's_moment_muB": 3.78, "change_in_the_work_function_eV": -0.72, "adatom's_rough_share_of_the_motion_along_the_path": 0.96, "atoms_around_the_adatom_A": "V 0.00 0.00 0.00; Cu 1.32 0.00 -2.01; Cu -1.32 0.00 -2.01; Cu 1.25 2.47 -1.86; Cu -1.25 2.47 -1.86; Cu -1.25 -2.47 -1.86; Cu 1.25 -2.47 -1.86; Cu 0.00 -1.27 -3.69; Cu 0.00 1.27 -3.69"}, "saddle of the exchange": {"energy_over_the_lowest_site_eV": 0.958, "nearest_neighbours_A": "2 Cu at 2.42, 1 Cu at 2.43, 1 Cu at 2.65", "height_over_the_clean_slab's_outermost_atom_A": 1.29, "most_displaced_atom_of_the_slab": "Cu, by 1.55 Å, with its neighbours 2 Cu at 2.27, 1 V at 2.43, 1 Cu at 2.47, 1 Cu at 2.62 Å", "adatom's_Bader_charge_e": 0.81, "adatom's_Hirshfeld_moment_muB": 2.94, "cell's_moment_muB": 3.39, "change_in_the_work_function_eV": -0.26, "adatom's_rough_share_of_the_motion_along_the_path": 0.28, "atoms_around_the_adatom_A": "V 0.00 0.00 0.00; Cu 1.80 -0.91 -1.33; Cu -0.91 1.80 -1.33; Cu -1.70 -1.70 -0.34; Cu 1.65 1.65 -1.26; Cu 0.38 0.38 -2.94; Cu 0.44 -2.10 -2.99; Cu -2.11 0.44 -2.99; Cu -0.70 -3.51 -1.28; Cu -3.51 -0.70 -1.28; Cu 1.75 -3.38 -1.29; Cu -3.38 1.75 -1.29; Cu -2.05 -2.05 -2.91"}, "end of the exchange": {"nearest_neighbours_A": "1 Cu at 2.50, 2 Cu at 2.56, 3 Cu at 2.63, 2 Cu at 2.65, 1 Cu at 2.73", "height_over_the_clean_slab's_outermost_atom_A": 0.28, "most_displaced_atom_of_the_slab": "Cu, by 2.60 Å, with its neighbours 1 Cu at 2.35, 2 Cu at 2.42, 1 V at 2.50 Å", "place": "in the place of the atom that it pushed out", "adatom's_Bader_charge_e": 0.97, "adatom's_Hirshfeld_moment_muB": 2.48, "cell's_moment_muB": 2.89, "change_in_the_work_function_eV": -0.2, "atoms_around_the_adatom_A": "V 0.00 0.00 0.00; Cu -1.46 -1.46 1.40; Cu -0.05 2.55 -0.29; Cu 2.55 -0.05 -0.29; Cu -2.62 -0.08 -0.21; Cu -0.08 -2.62 -0.21; Cu 1.21 1.21 -2.01; Cu -1.30 1.18 -1.98; Cu 1.18 -1.30 -1.98; Cu -1.31 -1.31 -2.00; Cu 2.44 2.44 -0.27; Cu -2.55 2.43 -0.26; Cu 2.43 -2.55 -0.26; Cu -2.62 -2.63 -0.28; Cu -0.05 -0.06 -3.79"}}, "clean_surface": {"work_function_eV": {"r²SCAN+rVV10": 4.6, "PBEsol": 4.63, "RPBE": 4.31}, "top_layer's_d_band_centre_from_the_Fermi_level_eV": {"r²SCAN+rVV10": {"Cu": -2.51}}}, "free_atom": {"moment_muB": {"r²SCAN+rVV10": 5.0, "PBEsol": 5.0, "RPBE": 5.0}, "has_fractional_occupations_in": ["PBEsol"], "note": "Each is that method's lowest state, while the real atom has 3 unpaired electrons (by ASE's table)."}, "run_times": ["r²SCAN+rVV10 relaxation of a bulk metal in the DFT code (1 atoms): 8 s on 8 vCPUs (AMD EPYC).", "r²SCAN+rVV10 relaxation of a clean slab (80 atoms): 375 s on 16 vCPUs (AMD EPYC).", "search for sites and paths on the learned potential PET-OMat-S v1.0.0 (81 atoms): 83 s on 8 vCPUs (Intel Xeon).", "r²SCAN+rVV10 single points that steer the search in the DFT code, 4 runs (81 atoms): 13 to 25 s each on one H100.", "search for sites and paths on the learned potential PET-OMat-S v1.0.0, corrected to the DFT points so far, 3 runs (81 atoms): 96 to 201 s each on 8 vCPUs (AMD EPYC, Intel Xeon).", "r²SCAN+rVV10 points that settle a minimum, and its search for lower states, in the DFT code, 2 runs (81 atoms): 43 to 121 s each on one H100.", "r²SCAN+rVV10 points that settle a saddle, and its search for lower states, in the DFT code, 2 runs (81 atoms): 56 to 61 s each on one H100.", "r²SCAN+rVV10 single point of a clean slab, with the search for lower states, in the DFT code (80 atoms): 395 s on 16 vCPUs (AMD EPYC).", "r²SCAN+rVV10 states of a free atom in the DFT code (1 atoms): 68 s on 8 vCPUs (AMD EPYC).", "r²SCAN+rVV10 single points for the adatom's vibrations in the DFT code, 2 runs (81 atoms): 60 to 72 s each on one H100.", "PBEsol relaxation of a bulk metal in the DFT code (1 atoms): 7 s on 8 vCPUs (AMD EPYC).", "PBEsol relaxation of a clean slab, 2 runs (80 atoms): 21 to 191 s each on 16 vCPUs (AMD EPYC).", "PBEsol single point of a clean slab, with the search for lower states, in the DFT code (80 atoms): 195 s on 16 vCPUs (AMD EPYC).", "PBEsol states of a free atom in the DFT code (1 atoms): 22 s on 8 vCPUs (AMD EPYC).", "PBEsol points that settle a minimum, and its search for lower states, in the DFT code (81 atoms): 83 s on one H100.", "PBEsol points that settle a saddle, and its search for lower states, in the DFT code, 2 runs (81 atoms): 40 to 43 s each on one H100.", "RPBE relaxation of a bulk metal in the DFT code (1 atoms): 6 s on 8 vCPUs (AMD EPYC).", "RPBE relaxation of a clean slab, 2 runs (80 atoms): 19 to 221 s each on 16 vCPUs (AMD EPYC).", "RPBE single point of a clean slab, with the search for lower states, in the DFT code (80 atoms): 235 s on 16 vCPUs (AMD EPYC).", "RPBE states of a free atom in the DFT code (1 atoms): 31 s on 8 vCPUs (AMD EPYC).", "RPBE points that settle a minimum, and its search for lower states, in the DFT code (81 atoms): 81 s on one H100.", "RPBE points that settle a saddle, and its search for lower states, in the DFT code, 2 runs (81 atoms): 37 to 60 s each on one H100."]}